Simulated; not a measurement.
{"formula": "Ca3NiPt8", "space_group": "R-3m", "property": "orbital make-up of the electronic states", "method": {"name": "r²SCAN, with Löwdin's projections of the states", "program": "our DFT code", "known_error": "In our tests on 61 crystals, our DFT code and VASP agreed within 0.05 eV on a centre and 1 point on a share nine times in ten, but another choice of orbitals often changes a share by 10 to 60% of itself, and typically moves a centre by 0.1 eV, or by 0.3 for an early metal's d and 0.7 for a metal's p."}, "notes": ["Our DFT code projects the states on free atoms' orbitals, made orthogonal by Löwdin's method, and our own script averages over energy, so counts and shares are approximate.", "A shell's centre is the mean energy of the middle 80% of its filled states, over all its element's atoms, and its marks are the means around their 10% and 90% points. Its count includes its share of the bonds, so a formally empty shell has one too.", "Energies are from the Fermi level, and states are counted down to −12 eV. A shell may have gaps between its marks, so its centre is a mean and needn't be a level. Weight in a distant band can pull a mark far out, and the centre too.", "Densities of states are of both spins, and are converged to about 5%, except beside narrow peaks and in dips. Those at the Fermi level are averaged over about 0.1 eV, so beside a steep edge they take in its tail.", "The rest of the states lies in shells that aren't named, such as most elements' outer s, or in no orbital, as between the atoms. Most metals' empty p shells aren't projected on, so their neighbours' counts and shares take in part of that weight.", "The empty d shell of Ca is projected on for the shares, and not for the counts.", "The d shell of Ca is wide enough to take in part of the neighbours' states, so its weight at the Fermi level can be too high.", "These states are calculated without spin–orbit coupling, which would split Pt 5d."], "structure": {"cell": {"a": 5.374, "c": 25.694}, "sites": [["Ca", "3a", 0, 0, 0], ["Ca", "6c", 0, 0, 0.1412], ["Ni", "3b", 0, 0, 0.5], ["Pt", "6c", 0, 0, 0.3321], ["Pt", "18h", 0.1664, 0.8336, 0.2461]], "relaxed_in": "r²SCAN", "starting_structure": "a calculated one from the Open Quantum Materials Database"}, "values": {"filled_shells": {"Ni 3d": {"electrons_per_atom": 8.8, "centre_eV": -1.63, "lower_mark_eV": -3.6, "upper_mark_eV": -0.7}, "Pt 5d": {"electrons_per_atom": 9.1, "centre_eV": -3.27, "lower_mark_eV": -5.5, "upper_mark_eV": -1.1}}, "states_at_the_fermi_level_per_eV_per_atom": 0.56, "mean_states_per_eV_per_atom_in_ranges_from_the_fermi_level": {"−1.5 to 0 eV": 1.06, "−0.3 to 0 eV": 0.53, "0 to 0.3 eV": 0.68, "0 to 1.5 eV": 0.43}, "shares_at_the_fermi_level_percent": {"Pt 5d": 68, "Ni 3d": 12, "Ca 3d": 4, "the rest": 16}, "states_at_the_fermi_level_per_eV_per_atom_of_its_element": {"Ca 3d": 0.098, "Ni 3d": 0.81, "Pt 5d": 0.56}}, "ground_state": {"method": "r²SCAN", "program": "our DFT code", "energy_above_hull_meV_per_atom": 53, "magnetic_order": "none"}, "notes_on_the_results": {"notes": ["Within 1.5 eV of the Fermi level the density of states, per eV and atom and averaged over about 0.1 eV, is highest (1.79) at −1.15 eV. Within 1.5 eV of the Fermi level it is lowest (0.24) at +1.00 eV."]}, "run_times": {"this_property": ["Our DFT code, r²SCAN single point with density of states, 2 runs (12 atoms, 8×8×8 k-mesh, 14×14×14 k-mesh for the density of states): 40 to 48 s each on 16 vCPUs (AMD EPYC).", "Of these, the runs added for the analysis of the shells (methods run: r²SCAN) used 13 vCPU-minutes.", "Of these, the runs added for the analysis of the Fermi level (methods run: r²SCAN) used 11 vCPU-minutes.", "A calculation may also rest on runs that weren't added for it."]}}